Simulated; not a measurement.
{"formula": "Y5Co", "space_group": "C2/m", "property": "plasma frequency and Fermi velocity", "method": {"name": "r²SCAN", "program": "The DFT code and BoltzTraP2 26.3.1", "known_error": "In our tests on 28 metals, its plasma frequencies missed the measured ones by 13% in the median and were mostly too high, most of all in the magnets Fe and FeSn, at 1.7 and 2.6 times the measured."}, "notes": ["BoltzTraP2 interpolated the bands from 1366 irreducible k-points. The sums over the Fermi surface are at 300 K, without spin–orbit coupling. The plasma frequency is Drude's, unscreened. All electrons are taken to have one mean free path λ, which isn't calculated. Correlations that make electrons heavier are left out.", "These are the figures of the magnetic order that is given, and can change much with that order.", "The remaining notes are on the crystal's structure and ground state.", "r²SCAN puts the magnetic metals Cr, Fe and Co too low in energy beside many of their compounds, so one that has been made can seem unstable, most of all where that element is among its competing phases.", "r²SCAN can give a metal moments that are too large, or that the real one lacks, and can choose the wrong order."], "values": {"plasma_frequency_eV": 1.58, "rms_fermi_velocity_1e5_m_per_s": 2.0, "resistivity_times_mean_free_path_1e-16_ohm_m2": 42.4, "lowest_plasma_frequency_eV": 0.99, "highest_plasma_frequency_eV": 2.15, "resistivity_times_mean_free_path_along_best_axis_1e-16_ohm_m2": 24.2, "resistivity_times_mean_free_path_along_worst_axis_1e-16_ohm_m2": 96.1}, "structure": {"cell": {"a": 12.271, "b": 3.577, "c": 8.514, "beta": 112.08}, "sites": [["Y", "2a", 0, 0, 0], ["Y", "4i", 0.3353, 0, 0.2175], ["Y", "4i", 0.3705, 0, 0.6311], ["Co", "2c", 0, 0, 0.5]], "relaxed_in": "r²SCAN", "starting_structure": "a calculated one from the Alexandria database"}, "ground_state": {"method": "r²SCAN", "program": "dft", "energy_above_hull_meV_per_atom": 44, "magnetic_order": "antiferromagnetic"}, "notes_on_the_results": {"notes": ["The plasma frequency is 2.15 eV along b, 1.39 at 3° from the normal to the ab plane and 0.99 at 3° from a, with a root mean square of 1.58. On their own k-mesh, these sums have 0.69 states per eV and atom at the Fermi level.", "The resistivity times λ is 24.2 × 10⁻¹⁶ Ω m² along b, 52.6 at 3° from the normal to the ab plane and 96.1 at 3° from a, with a harmonic mean of 42.4."]}, "run_times": {"this_property": ["r²SCAN single point with band energies, 8 runs (12 atoms, 300 k-points, spin-polarised): from 71 s (bands at 74 k-points) to 2.0 min (bands at 683 k-points) on 16 vCPUs (AMD EPYC), summing to 13 min.", "BoltzTraP2, band interpolation and Boltzmann transport, 4 runs (12 atoms): from 4 s (16 bands, 74 irreducible k-points) to 11 s (18 bands, 1,366 irreducible k-points) on 4 vCPUs (AMD EPYC), summing to 25 s.", "Together these used 3.4 vCPU-hours."]}}